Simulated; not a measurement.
{"fragment": "PtCl", "formula": "PtCl", "face": "PtSi(011)", "about": "Part of a network of reactions for the thermal atomic layer deposition of PtSi on itself. The slab was cut from the crystal at rev-vdW-DF2's lattice (a = 5.657, b = 3.626, c = 5.967 Å), and is 8.2 Å thick, with its lowest 50% of atoms held and Si outermost. In rev-vdW-DF2 it had the lowest surface energy of 37 endings of 9 low-index faces that aren't polar, each in its smallest cell, at chemical potentials midway between those of the film's equilibria with its two neighbouring solids. In rev-vdW-DF2's tests of this slab with Cl, CO and an adatom, a finer k-mesh than the energies' moved an energy of adsorption by up to 0.02 eV (1.4%), and more held layers by 0.11 eV (9.7%), where the percentages are of those energies' mean size.", "method": "Plane-wave PAW DFT. rev-vdW-DF2 made the structures and vibrations, from starts that learned potentials proposed, and r²SCAN+rVV10, optB88-vdW and RPBE are single points on those structures. optB88-vdW is close kin to rev-vdW-DF2, so their agreement shows little, and RPBE has no dispersion, so it binds large fragments too weakly. A star marks what is adsorbed. Each fragment is alone in its cell on a clean face, where a film that grows is crowded and rough. Energies are electronic, with no zero-point energy unless they say so. The slab is Pt48Si48, with its lowest 48 atoms held, in a cell of 1.58 nm² by 25 Å, with a dipole correction. Its k-mesh is 2×2 shifted for structures and 2×2 shifted for energies, which are extrapolated from a Gaussian smearing of 0.2 eV. Each energy had a search for lower electronic states. rev-vdW-DF2's also tested for a magnet, and the other methods have spin only where it found one. Free molecules and solids were relaxed in rev-vdW-DF2 too, in cells and meshes of their own, and each method has one cutoff for them and the slab. Atoms count as bonded within 1.22 times the sum of their covalent radii plus 0.1 Å, and hollows of different stacking aren't told apart. Wavenumbers are with the slab held still, so by the reduced mass the stretch of a bond to one of its atoms is too low, by up to about half where that atom is much the lighter.", "search": "The learned potential PET-MAD relaxed 40 starts, which were made by docking it at random sites. It then tried 16 changes to the lowest. Another learned potential relaxed 48 more starts. DFT relaxed 2 of the proposed structures.", "known_errors": ["Against 9 binding energies of H, O and small molecules on Ru, Rh and Ir, derived from measurements, the mean absolute error was 0.33 eV (29% of the mean size) in rev-vdW-DF2, 0.49 (43%) in r²SCAN+rVV10, 0.33 (29%) in optB88-vdW and 0.29 (25%) in RPBE. In rev-vdW-DF2, all of them were too strong. RPBE's error is mostly that of NH₃ and two alkanes, which it binds too weakly or not at all. In rev-vdW-DF2, 7 differences between them of over 0.2 eV (0.61 on average) were 25% off, and 100% had the right sign. So rev-vdW-DF2 missed our pass mark (0.2 eV and 25%, with differences under 50% off and 85% right in sign). Trends between faces are barely tested. No measured case had a halogen, a precursor or a large ligand, or was on Mo or a compound.", "In all 26 whole reactions that were checked against tabulated enthalpies (of metal halides, carbonyls and RuO₄), all four methods put the way from the gaseous precursor to the film too far uphill, by a mean 1.6 to 1.9 eV a molecule (47% to 57% of the mean size). Their spread doesn't show this error, and how it's shared among the steps is unknown.", "A random 75 early fragments were searched again, about three times as hard and from another seed. In rev-vdW-DF2 that found a state over 0.1 eV lower (3% of a mean formation energy) in 6 of them, by at most 0.8 eV. The larger ones among them had had about 50 to 65 starts on PET-MAD, where later ones have 112."], "first_starts_that_became_something_else_on_PET-MAD": {"Pt* + Cl*": 12}, "formation_energy_eV": {"reaction": "Pt(solid) + HCl(g) → PtCl* + 0.5 H2(g)", "rev-vdW-DF2": -0.68, "r²SCAN+rVV10": -0.82, "optB88-vdW": -0.73, "RPBE": -0.84, "range": "0.16 eV, 21% of their mean size (0.14 eV without RPBE)", "signs": "agree"}, "in_rev-vdW-DF2": {"bonded": "Pt to 2 Pt and 2 Si", "bonds_to_the_slab_Å": {"Pt1–Si(s)": [2.3, 2.32], "Pt1–Pt(s)": [2.85, 2.93]}, "own_bonds_Å": {"Pt1–Cl2": 2.24}, "bader_charge_e": -0.93, "bader_charges_e": {"Pt1": -0.55, "Cl2": -0.38}, "work_function_eV": {"clean": 5.07, "with_it": 5.57}, "d_band_centre_of_the_bonded_atoms_when_clean_eV": -3.4, "largest_move_of_a_slab_atom_Å": 0.08, "wavenumbers_cm-1": "30 39 45 119 124 356", "poses_and_their_eV_above_it_on_the_structures_mesh": [["Pt to 2 Pt and 2 Si", 0.0], ["Pt to 2 Pt and 2 Si; Cl to 1 Si", 0.16]], "structure_Å": "Pt1 0.00 0.00 1.38; Cl2 -0.21 0.04 3.61; Pt(s) 1.20 -0.38 -1.17; Pt(s) -1.57 0.52 -1.04; Si(s) 0.46 1.76 -0.06; Si(s) -0.77 -1.65 -0.04"}, "run_times": ["a search for a fragment's poses with the learned potential PET-MAD (98 atoms): 136 s on 16 vCPUs (Intel Xeon).", "relaxations with a learned potential, and not DFT (98 atoms): 5 s on one shared H100.", "rev-vdW-DF2 relaxation of a slab, 3 runs (96 to 98 atoms): 43 to 932 s each on 16 vCPUs (AMD EPYC, Intel Xeon).", "rev-vdW-DF2 single point on a slab, with a search for lower electronic states, 3 runs (96 to 98 atoms): 25 to 295 s each on 16 vCPUs (AMD EPYC).", "r²SCAN+rVV10 single point on a slab, with a search for lower electronic states, 2 runs (96 to 98 atoms): 137 to 156 s each on 16 vCPUs (AMD EPYC).", "optB88-vdW single point on a slab, with a search for lower electronic states, 2 runs (96 to 98 atoms): 42 to 117 s each on 16 vCPUs (AMD EPYC, Intel Xeon).", "RPBE single point on a slab, with a search for lower electronic states, 2 runs (96 to 98 atoms): 25 to 32 s each on 16 vCPUs (AMD EPYC).", "rev-vdW-DF2 force constants of an adsorbate by finite differences in the DFT code (98 atoms): 212 s on 16 vCPUs (AMD EPYC)."]}